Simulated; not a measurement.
{"formula": "TlSr2Nb3O10", "space_group": "P4/mmm", "property": "effective masses", "method": {"name": "r²SCAN without spin–orbit coupling or phonons, as the bare bands' conductivity masses, averaged over each edge's carriers at 300 K", "program": "The DFT code and BoltzTraP2 26.3.1", "known_error": "In our tests against HSE06 with spin–orbit coupling, r²SCAN's mean masses were 8% off for the electrons of 12 semiconductors and 13% off for the holes of nine, which were mostly too light."}, "notes": ["A carrier's mass is the harmonic mean over directions.", "The distance to the next band is the least at one k-point, among the states within 0.1 eV of the edge.", "Values are capped at 50 mₑ. A heavier mass is only rough, and the interpolation's noise can make it far too light.", "The remaining notes are on the crystal's structure and ground state.", "The gap in r²SCAN is typically 20 to 30% too narrow, by our tests."], "structure": {"cell": {"a": 3.927, "c": 15.195}, "sites": [["Tl", "1a", 0, 0, 0], ["Sr", "2g", 0, 0, 0.3537], ["Nb", "1d", 0.5, 0.5, 0.5], ["Nb", "2h", 0.5, 0.5, 0.2122], ["O", "2e", 0, 0.5, 0.5], ["O", "2h", 0.5, 0.5, 0.0961], ["O", "2h", 0.5, 0.5, 0.3715], ["O", "4i", 0, 0.5, 0.2397]], "relaxed_in": "r²SCAN", "starting_structure": "a calculated one, made by putting other elements into a structure from the Materials Project or the Crystallography Open Database and relaxing it with the learned potential PET-OMat"}, "values": {"electron_mass_mₑ": 0.45, "electron_masses_by_direction_mₑ": {"in the ab plane": 0.3, "along c": "over 50"}, "electron_density_of_states_mass_mₑ": 0.89, "effective_density_of_conduction_states_at_300_K_per_cm3": 2.1e+19, "conduction_bottom_at": "Γ", "distance_to_the_next_conduction_band_eV": 0.49, "hole_mass_mₑ": 2.3, "hole_masses_by_direction_mₑ": {"in the ab plane": 2.1, "along c": 2.7}, "hole_density_of_states_mass_mₑ": 4.8, "effective_density_of_valence_states_at_300_K_per_cm3": 2.6e+20, "valence_top_at": "R", "distance_to_the_next_valence_band_eV": 0.0}, "ground_state": {"method": "r²SCAN", "program": "dft", "energy_above_hull_meV_per_atom": 11, "magnetic_order": "none"}, "notes_on_the_results": {"notes": ["Electrons, whose edge lies at Γ: 0.30 mₑ in the ab plane and over 100000 along c, with a harmonic mean of 0.45. Their density-of-states mass, with all bands and valleys, is 0.89 mₑ. At the edge's own wavevector, the next band lies 0.52 eV higher. Among the states within 0.1 eV of the edge, that vertical distance falls to about 0.49 eV."]}, "run_times": {"this_property": ["r²SCAN single point with band energies, 2 runs (16 atoms, 36 k-points): 10 s (bands at 1 k-point) and 28 s (bands at 40 k-points) on 4 vCPUs (Intel Xeon).", "r²SCAN single point with band energies, 5 runs (16 atoms, 36 k-points): from 13 s (bands at 138 k-points) to 35 s (bands at 320 k-points) on 16 vCPUs (Intel Xeon), summing to 2.0 min.", "BoltzTraP2, band interpolation and Boltzmann transport (16 atoms, 6 bands, 576 irreducible k-points): 16 s on 4 vCPUs (AMD EPYC).", "Together these used 36 vCPU-minutes."]}}